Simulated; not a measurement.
{"formula": "Tl2Cr2US6", "space_group": "C2/m", "property": "magnetic ordering temperature, exchange couplings and magnons", "method": {"name": "r²SCAN fit to collinear orders' energies, with a classical Monte Carlo", "program": "The DFT code and UppASD 6.0.2", "known_error": "On insulators in our tests, it came within a quarter of the measured ordering temperature for 8 of 17, and was mostly too high."}, "notes": ["The couplings are from the energies of collinear orders, with the relaxed crystal held. 21 runs were made, in cells of up to 44 atoms. The k-meshes have 25 to 80 points.", "The Curie–Weiss temperature is much rougher than an ordering temperature, and can have the wrong sign where couplings compete.", "For Cr, Mn, Fe and Ni, r²SCAN's couplings are about 1.2 to 2.2 times too strong (judging by Alaei et al., arXiv:2504.15764). Classical spins order too low, which partly hides that in the temperature.", "The remaining notes are on the crystal's structure and ground state.", "A partly filled 5f shell has several states in r²SCAN, and a calculation can end in one that is up to 0.1 eV per atom above the lowest, with another gap and another ranking of the magnetic orders.", "The ground state's moments on uranium are the spins alone, without the orbital moments that spin–orbit coupling brings. The real moments on uranium, and their order, may be quite different, or they may vanish.", "r²SCAN puts the filled 5f levels of uranium too high and the empty ones too low, so the real gap may be much wider than r²SCAN's.", "The ground state's band edges weren't searched for again with spin–orbit coupling, so its gap with that may be too wide. The ground state's two gaps alone don't show whether spin–orbit coupling has inverted the bands.", "r²SCAN can choose the wrong magnetic order, or give one to a crystal that really has none."], "caution": "Some of these results are doubtful; see the notes after them.", "structure": {"cell": {"a": 6.297, "b": 11.089, "c": 7.839, "beta": 104.63}, "sites": [["Tl", "4g", 0, 0.1598, 0], ["Cr", "4h", 0, 0.3334, 0.5], ["U", "2c", 0, 0, 0.5], ["S", "4i", 0.3062, 0, 0.3175], ["S", "8j", 0.2357, 0.1815, 0.6821]], "relaxed_in": "r²SCAN", "starting_structure": "a calculated one from the Alexandria database"}, "values": {"neel_temperature_K": null}, "ground_state": {"method": "r²SCAN", "program": "dft", "energy_above_hull_meV_per_atom": 28, "magnetic_order": "antiferromagnetic"}, "notes_on_the_results": {"notes": ["Those differ slightly, which adds to the error of any difference between the runs, and can by itself fail a check.", "Because of the f moments of U, none of the figures below is given as a value.", "They are fitted to E = −Σ J e·e over pairs of unit vectors, so a positive J favours parallel spins. There are 11 couplings, out to 7.8 Å, which take in those of longer bonds. Of the couplings, 3 are too small to tell from none, and taken as none. The fit has no separate term for 2 bonds within that reach, the shortest at 7.39 Å, so their couplings are either missing or taken in by others. The fit misses the energies by 0.62 meV per spin, where those energies span 66 meV per spin. The spins are Cr 3.0 and U 2.0 μB, by the orders' net moments. Spin–orbit coupling is left out, and the functional describes the f moments of U badly, so what follows may be far from the truth.", "The chief couplings in meV, each with the first atom's number of such neighbours: Cr–Cr +15.4 (2 at 3.65 Å), +19.7 (1 at 3.70 Å), −2.9 (2 at 6.30 Å), −3.6 (4 at 6.38 Å), +8.5 (2 at 7.30 Å); Cr–U +13.0 (2 at 3.65 Å), +6.4 (1 at 3.70 Å), −0.6 (2 at 7.30 Å).", "All of one atom's couplings add up to: Cr +78.8, U +62.5 meV.", "In the model this order is stable against every small turn, so no spiral, canting or other order lies lower.", "In a classical Monte Carlo (UppASD) it orders at 124 K, against 286 K in mean field. In one direction its order has next to no stiffness, since its layers or chains are hardly coupled or since couplings cancel, and a lone layer or chain of such spins never quite orders. So the Monte Carlo's figure is only an estimate: the temperature at which the order spreads across the finite sample that was simulated, or across one of its layers. Whether and where the real crystal orders would depend on its anisotropy and on quantum fluctuations, which are left out. The Curie–Weiss temperature is +282 K for these classical spins.", "Magnons, by UppASD's linear spin-wave theory without anisotropy: their band is 111 meV wide, and a softer mode lies below the long waves, so no speed is given for them.", "With the same couplings, quantum spins that all had one S would have mean-field and Curie–Weiss temperatures (S + 1)/S times as large as these classical ones. But the model's moments differ in size, and if the real spins do too, no such factor holds."]}, "run_times": {"this_property": ["r²SCAN single point, 17 runs (spin-polarised): from 21 s (22 atoms, 36 k-points) to 1.8 min (22 atoms, 45 k-points) on 16 vCPUs (Intel Xeon), summing to 15 min.", "r²SCAN single point (11 atoms, 80 k-points, spin-polarised): 56 s on 4 vCPUs (Intel Xeon).", "r²SCAN single point, 2 runs (11 atoms, 80 k-points, spin-polarised): 2.8 to 3.0 min each on 4 vCPUs (Intel Xeon).", "r²SCAN single point (22 atoms, 40 k-points, spin-polarised): 2.1 min on 16 vCPUs (Intel Xeon).", "UppASD, classical Heisenberg Monte Carlo temperature scan with the model's ground state and spin waves (12 spins and 84 couplings per cell, supercells of some thousands of spins): 48 s on 16 vCPUs (AMD EPYC).", "Together these used 5.3 vCPU-hours."]}}